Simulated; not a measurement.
{"formula": "PbLa3VO8", "space_group": "Cmcm", "property": "Seebeck coefficient against doping and temperature", "of": {"carriers": "holes"}, "method": {"name": "Boltzmann equation at a constant relaxation time, on HSE06's bands with spin–orbit coupling, as our own script fitted them to its levels and r²SCAN's", "program": "The DFT code and BoltzTraP2 26.3.1", "known_error": "In our only tests with gaps over 1 eV in r²SCAN, on three oxides and TiCoSb, whose gaps reach 2.2 eV, it fell short of all 14 measured coefficients, typically by a third."}, "notes": ["BoltzTraP2 interpolated the bands from 133 k-points that symmetry leaves distinct, and misses further points near the edges by about 2 meV.", "Each mass is that of one parabolic band with as many holes and the same conductivity or Seebeck coefficient.", "The values without an axis are for grains of all orientations side by side.", "While one sign of carrier conducts, the coefficient depends on how the relaxation time changes with energy, and not on its length. The second set of values has scattering in proportion to the density of states, which in doped crystals missed measurements by more, nearly always falling short, and sometimes had the wrong sign.", "Doping only moves the Fermi level in the static crystal's bands, which is crude at 10²¹ per cm³. Phonon drag and polarons are left out, and whether the crystal can be so doped or so heated isn't calculated.", "The remaining notes are on the crystal's structure and ground state.", "In our tests on thirteen oxides of pentavalent V, the gap in r²SCAN was from 13% narrower than the measured one to 30% wider, and more often wider."], "caution": "Some of these results are doubtful; see the notes after them.", "structure": {"cell": {"a": 5.879, "b": 17.956, "c": 7.913}, "sites": [["Pb", "4c", 0, 0.2103, 0.25], ["La", "4c", 0, 0.0067, 0.25], ["La", "8f", 0, 0.3954, 0.5115], ["V", "4c", 0, 0.8133, 0.25], ["O", "8e", 0.2577, 0, 0], ["O", "8f", 0, 0.2404, 0.5742], ["O", "8g", 0.234, 0.8727, 0.25], ["O", "8g", 0.2479, 0.118, 0.25]], "relaxed_in": "r²SCAN", "starting_structure": "a measured one from the Crystallography Open Database"}, "values": {"net_doping_per_cm3": [1e+18, 1e+19, 1e+20, 1e+21], "seebeck_coefficient_microvolt_per_K": {"300 K": [714, 515, 318, 128], "600 K": [775, 576, 378, 180], "900 K": [800, 602, 403, 202]}, "seebeck_coefficient_with_scattering_by_density_of_states_microvolt_per_K": {"300 K": [695, 497, 302, 128], "600 K": [786, 588, 390, 200], "900 K": [820, 621, 423, 225]}, "seebeck_coefficient_by_axis_microvolt_per_K": {"a": {"300 K": [720, 522, 324, 129], "600 K": [779, 580, 382, 184], "900 K": [804, 606, 407, 206]}, "b": {"300 K": [677, 478, 281, 93], "600 K": [736, 537, 339, 143], "900 K": [767, 568, 370, 171]}, "c": {"300 K": [736, 538, 340, 151], "600 K": [792, 593, 395, 193], "900 K": [809, 610, 411, 208]}}, "conductivity_over_relaxation_time_1e18_per_ohm_m_s": {"300 K": [0.0071, 0.07, 0.7, 6.5], "600 K": [0.0064, 0.064, 0.63, 6.1], "900 K": [0.006, 0.06, 0.6, 5.8]}, "conductivity_over_relaxation_time_by_axis_1e18_per_ohm_m_s": {"a": {"300 K": [0.012, 0.12, 1.2, 12], "600 K": [0.012, 0.12, 1.2, 11], "900 K": [0.011, 0.11, 1.1, 11]}, "b": {"300 K": [0.0048, 0.048, 0.46, 3.3], "600 K": [0.0032, 0.032, 0.31, 2.6], "900 K": [0.0025, 0.025, 0.25, 2.2]}, "c": {"300 K": [0.0041, 0.041, 0.41, 4.2], "600 K": [0.0044, 0.044, 0.44, 4.5], "900 K": [0.0044, 0.044, 0.44, 4.4]}}, "fermi_level_below_the_valence_band_top_eV": {"300 K": [-0.16, -0.1, -0.04, 0.04], "600 K": [-0.36, -0.24, -0.12, 0.02], "900 K": [-0.57, -0.4, -0.22, -0.02]}, "conductivity_mass_in_electron_masses": {"300 K": [4.0, 4.0, 4.0, 4.4], "600 K": [4.4, 4.4, 4.4, 4.6], "900 K": [4.7, 4.7, 4.7, 4.8]}, "seebeck_mass_in_electron_masses": {"300 K": [5.5, 5.5, 5.4, 4.9], "600 K": [4.4, 4.4, 4.4, 4.0], "900 K": [3.6, 3.6, 3.5, 3.3]}, "highest_power_factor_over_relaxation_time_1e10_W_per_m_K2_s": {"300 K": 11, "600 K": 20, "900 K": 24}, "doping_at_that_power_factor_per_cm3": {"300 K": 6e+20, "600 K": 1e+21, "900 K": 1e+21}, "seebeck_coefficient_at_that_power_factor_microvolt_per_K": {"300 K": 170, "600 K": 180, "900 K": 202}, "gap_of_these_bands_eV": 3.88}, "ground_state": {"method": "r²SCAN", "program": "dft", "energy_above_hull_meV_per_atom": 0, "magnetic_order": "none"}, "notes_on_the_results": {"notes": ["The bands are r²SCAN's, corrected by a fit to HSE06's own levels at 48 k-points. Near the edges the fit misses a point that is left out of it by about 11 meV, on average.", "The bands have a gap of 3.88 eV, against a gap of 3.00 eV in r²SCAN with spin–orbit coupling. HSE06 places f bands only roughly, so these results would be unreliable if the narrow f bands of La lay near a band edge, which this calculation doesn't tell.", "Within 0.3 eV of their top, the valence bands have maxima at a point near k = (0.39, 0, 0) (2 valleys) and at the zone-boundary point k = (0.5, 0.5, 0.5) (one valley, 0.05 eV lower). Here k is in the reciprocal axes of the conventional cell. Near the valence band's top the fit misses one of HSE06's own levels by 41 meV, so a valley there may be only the fit's, and the holes' masses and coefficients may be well off. Valleys with a barrier of under 15 meV between them count as one.", "The highest power factor is sought among the dopings of 10¹⁷ to 10²¹ per cm³ that give the coefficient the carriers' own sign, and leave the Fermi level within 0.5 eV of the gap. At 600 and 900 K it is still rising at one of those limits."]}, "run_times": {"this_property": ["r²SCAN+SOC single point with band energies, 5 runs (26 atoms, 24 k-points): from 39 s (bands at 6 k-points) to 2.1 min (bands at 42 k-points) on 16 vCPUs (Intel Xeon), summing to 7.0 min.", "Gaussian-process model of a hybrid's correction to the bands, 4 runs: 1 to 2 s each on 4 vCPUs (Intel Xeon), summing to 6 s.", "HSE06+SOC single point with band energies, 7 runs (26 atoms, 15 k-points, bands at 6 k-points, light settings): 2.4 to 3.9 min each on 32 vCPUs (Intel Xeon), summing to 21 min.", "BoltzTraP2, band interpolation and Boltzmann transport (26 atoms, 17 bands, 133 irreducible k-points): 4 s on 4 vCPUs (Intel Xeon).", "BoltzTraP2, band interpolation and search for valleys (26 atoms, 17 bands, 133 irreducible k-points): 2 s on 4 vCPUs (Intel Xeon).", "Together these used 13 vCPU-hours."]}}